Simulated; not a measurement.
{"formula": "In2PaTaO8", "space_group": "Cmmm", "property": "effective masses", "method": {"name": "r²SCAN without spin–orbit coupling or phonons, as the bare bands' conductivity masses, averaged over each edge's carriers at 300 K", "program": "The DFT code and BoltzTraP2 26.3.1"}, "notes": ["A carrier's mass is the harmonic mean over directions.", "The distance to the next band is the least at one k-point, among the states within 0.1 eV of the edge.", "Values are capped at 50 mₑ. A heavier mass is only rough, and the interpolation's noise can make it far too light.", "In reality an actinide's 5f bands are much changed by spin–orbit coupling and by correlation, which are left out, so the figures for any edge that is made of them are only a rough guide.", "Coordinates of k are in the reciprocal axes of the conventional cell.", "The remaining notes are on the crystal's structure and ground state.", "Few compounds of Pa have been made, so a missing competing phase is likelier than usual.", "Where empty 5f levels set the gap, that in r²SCAN can be far narrower than a hybrid functional's, and we haven't tested it against measurement.", "With spin–orbit coupling a gap in r²SCAN is usually too narrow, so it needn't be nearer the real one than the gap without."], "caution": "Some of these results are doubtful; see the notes after them.", "structure": {"cell": {"a": 6.843, "b": 6.956, "c": 6.666}, "sites": [["In", "4k", 0, 0, 0.2611], ["Pa", "2b", 0.5, 0, 0], ["Ta", "2c", 0.5, 0, 0.5], ["O", "4g", 0.1935, 0, 0], ["O", "4h", 0.2108, 0, 0.5], ["O", "8n", 0, 0.3139, 0.2711]], "relaxed_in": "r²SCAN", "starting_structure": "a calculated one from the Alexandria database"}, "values": {"electron_mass_mₑ": 12, "electron_masses_by_direction_mₑ": {"along b": 5.9, "along a": 17, "along c": "over 50"}, "electron_density_of_states_mass_mₑ": 13, "effective_density_of_conduction_states_at_300_K_per_cm3": 1.1e+21, "conduction_bottom_at": "zone-boundary point k = (0, 1, 0.5)", "distance_to_the_next_conduction_band_eV": 0.07, "hole_mass_mₑ": 1.2, "hole_masses_by_direction_mₑ": {"along a": 0.49, "along c": 2.4, "along b": 7.5}, "hole_density_of_states_mass_mₑ": 2.8, "effective_density_of_valence_states_at_300_K_per_cm3": 1.2e+20, "valence_top_at": "near k = (0, 0.17, 0)", "distance_to_the_next_valence_band_eV": 0.0}, "ground_state": {"method": "r²SCAN", "program": "dft", "energy_above_hull_meV_per_atom": 30, "magnetic_order": "none"}, "notes_on_the_results": {"notes": ["Electrons, whose edge lies at the zone-boundary point k = (0, 1, 0.5): 5.86 mₑ along b, 16.8 along a and 79 along c, with a harmonic mean of 12.3. Their density-of-states mass, with all bands and valleys, is 12.7 mₑ. At the edge's own wavevector, the next band lies 0.07 eV higher. Among the states within 0.1 eV of the edge, that vertical distance is no smaller.", "HSE06 puts the conduction bottom at Γ, so the electrons' masses may differ from these.", "HSE06 puts the valence top at Γ, so the holes' masses may differ from these."], "on_the_method": {"known_error": "We have no test on bands as narrow as its electrons', whose masses depend strongly on the functional, and whose real carriers often hop as small polarons."}}, "run_times": {"this_property": ["r²SCAN single point with band energies, 3 runs (12 atoms, 72 k-points): from 7 s (bands at 1 k-point) to 23 s (bands at 77 k-points) on 4 vCPUs (Intel Xeon), summing to 48 s.", "r²SCAN single point with band energies, 4 runs (12 atoms, 72 k-points): from 8 s to 18 s (both of those: bands at 320 k-points) on 16 vCPUs (Intel Xeon), summing to 45 s.", "BoltzTraP2, band interpolation and Boltzmann transport (12 atoms, 8 bands, 644 irreducible k-points): 31 s on 4 vCPUs (AMD EPYC).", "Together these used 17 vCPU-minutes."]}}